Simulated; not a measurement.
{"formula": "V2Rh5Pt", "space_group": "Amm2", "property": "plasma frequency and Fermi velocity", "method": {"name": "r²SCAN", "program": "The DFT code and BoltzTraP2 26.3.1", "known_error": "In our tests on 28 metals, its plasma frequencies missed the measured ones by 13% in the median and were mostly too high, most of all in the magnets Fe and FeSn, at 1.7 and 2.6 times the measured."}, "notes": ["BoltzTraP2 interpolated the bands from 812 irreducible k-points. The sums over the Fermi surface are at 300 K, without spin–orbit coupling. The plasma frequency is Drude's, unscreened. All electrons are taken to have one mean free path λ, which isn't calculated. Correlations that make electrons heavier are left out."], "structure": {"cell": {"a": 4.297, "b": 5.418, "c": 9.344}, "sites": [["V", "2a", 0, 0, 0], ["V", "2b", 0.5, 0, 0.328], ["Rh", "2a", 0, 0, 0.495], ["Rh", "4d", 0, 0.2463, 0.245], ["Rh", "4e", 0.5, 0.2496, 0.0784], ["Pt", "2b", 0.5, 0, 0.8304]], "relaxed_in": "r²SCAN", "starting_structure": "a calculated one from the Open Quantum Materials Database"}, "values": {"plasma_frequency_eV": 4.35, "rms_fermi_velocity_1e5_m_per_s": 4.17, "resistivity_times_mean_free_path_1e-16_ohm_m2": 11.8, "lowest_plasma_frequency_eV": 4.24, "highest_plasma_frequency_eV": 4.43, "resistivity_times_mean_free_path_along_best_axis_1e-16_ohm_m2": 11.3, "resistivity_times_mean_free_path_along_worst_axis_1e-16_ohm_m2": 12.0}, "ground_state": {"method": "r²SCAN", "program": "dft", "energy_above_hull_meV_per_atom": 0, "magnetic_order": "none"}, "notes_on_the_results": {"notes": ["The plasma frequency is 4.43 eV along b, 4.36 along c and 4.24 along a, with a root mean square of 4.35. On their own k-mesh, these sums have 0.57 states per eV and atom at the Fermi level.", "The resistivity times λ is 11.3 × 10⁻¹⁶ Ω m² along b, 11.9 along c and 12.0 along a, with a harmonic mean of 11.8."]}, "run_times": {"this_property": ["r²SCAN single point with band energies (8 atoms, 420 k-points, bands at 135 k-points): 35 s on 4 vCPUs (AMD EPYC).", "r²SCAN single point with band energies, 4 runs (8 atoms, 420 k-points): from 12 s (bands at 301 k-points) to 25 s (bands at 812 k-points) on 16 vCPUs (AMD EPYC), summing to 77 s.", "BoltzTraP2, band interpolation and Boltzmann transport, 3 runs (8 atoms): from 5 s (9 bands, 135 irreducible k-points) to 9 s (10 bands, 812 irreducible k-points) on 4 vCPUs (AMD EPYC), summing to 20 s.", "Together these used 24 vCPU-minutes."]}}